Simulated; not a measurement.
{"step": "SiH3* → SiH2* + H*", "face": "Pt(111)", "about": "Part of a network of reactions for the thermal atomic layer deposition of Pt on itself. The slab was cut from the crystal at rev-vdW-DF2's lattice (a = 3.954 Å), and is 6.8 Å thick, with its lowest 50% of atoms held. In rev-vdW-DF2's tests of this slab with Cl, CO and an adatom, a finer k-mesh than the energies' moved an energy of adsorption by up to 0.02 eV (1.5%), a wider cell (where the site was the same) by 0.03 eV (1.7%), and more held layers by 0.04 eV (2.7%), where the percentages are of those energies' mean size.", "method": "Plane-wave PAW DFT in our DFT code. rev-vdW-DF2 made the structures and vibrations, from starts that learned potentials proposed, and r²SCAN+rVV10, optB88-vdW and RPBE are single points on those structures. optB88-vdW is close kin to rev-vdW-DF2, so their agreement shows little, and RPBE has no dispersion, so it binds large fragments too weakly. A star marks what is adsorbed. Each fragment is alone in its cell on a clean face, where a film that grows is crowded and rough. Energies are electronic, with no zero-point energy unless they say so. The slab is Pt76, with its lowest 38 atoms held, in a cell of 1.29 nm² by 22.5 Å, with a dipole correction. Its k-mesh is 2×2 shifted for structures and 3×3 shifted for energies, which are extrapolated from a Gaussian smearing of 0.2 eV. Each energy had a search for lower electronic states. rev-vdW-DF2's also tested for a magnet, and the other methods have spin only where it found one. Wavenumbers are with the slab held still, so by the reduced mass the stretch of a bond to one of its atoms is too low, by up to about half where that atom is much the lighter. Reactants and products are each at their lowest found, and apart, from runs that aren't among those timed here. Atoms count as bonded within 1.22 times the sum of their covalent radii plus 0.1 Å, and hollows of different stacking aren't told apart.", "search": "The learned potential PET-MAD began 18 scans and 40 guesses with the bonds half made, and refined the lowest, which it also tried at 24 other places. Another learned potential climbed from 32 copies of the lowest tops. DFT tried 1 of the lowest paths, and a lower one may exist. Moves between sites and conformers are taken to be faster than the step. One calculator jumped between all these structures, which is the likely cause of any warning on its trajectory's energy.", "known_errors": ["Against 15 barriers of small molecules on Ru, Rh, Ir and NiAl, derived from measurements (three are those of functionals that match molecular beams, one of them RPBE), the mean absolute error was 0.41 eV (46% of the mean size) in rev-vdW-DF2, 0.50 (55%) in r²SCAN+rVV10, 0.35 (39%) in optB88-vdW and 0.16 (18%) in RPBE. On average rev-vdW-DF2 put the 7 from the gas 0.56 eV (77%) too low, the 5 splittings on the surface 0.29 eV (31%) too low and the 3 recombinations 0.28 eV (22%) too high. In rev-vdW-DF2, 29 differences between them of over 0.2 eV (0.87 on average) were 58% off, and 86% had the right sign. So rev-vdW-DF2 missed our pass mark (0.2 eV and 25%, with differences under 50% off and 85% right in sign). RPBE met it. Trends between faces are barely tested. No measured case had a halogen, a precursor or a large ligand, or was on Mo or a silicide.", "A random 162 steps were searched again on PET-MAD alone, about three times as hard and from another seed. In rev-vdW-DF2 its top was over 0.1 eV lower (about 14% of a typical barrier) in 24, and that much higher in 11. Only 10 of the lower ones were converged saddles that lead to the products, and those were at most 0.5 eV lower.", "As a test of the program alone, VASP made r²SCAN+rVV10 single points on the same structures for 1099 steps of smaller fragments without spin. Its barriers differed from our DFT code's by a mean 0.004 eV (0.6% of their mean size), and by at most 0.03."], "outcome": "The top is a saddle that was converged on DFT's forces, with a negative curvature along its mode. DFT relaxations from its two sides gave the structures before and after it. Those could stop at 0.05 eV/Å, so either may be a shelf and no true minimum. The saddle's mode hardly changes the reacting Si–H distance, so it's mainly another motion, such as a turn, a slide or an approach to the slab.", "top_above_the_reactants_eV": {"rev-vdW-DF2": 0.01, "r²SCAN+rVV10": 0.0, "optB88-vdW": 0.02, "RPBE": 0.03, "range": "0.03 eV, of values near zero (0.02 eV without RPBE)"}, "reaction_energy_eV": {"rev-vdW-DF2": -1.05, "r²SCAN+rVV10": -1.25, "optB88-vdW": -0.9, "RPBE": -0.9, "range": "0.35 eV, 34% of their mean size (0.35 eV without RPBE)", "signs": "agree"}, "rates": {"about": "By transition-state theory, at kT/h over the highest in free energy of the top and the two sides, with no tunnelling, diffusion or count of equivalent paths. Where two fragments meet, a constant is per site, and is to be multiplied by both coverages. The adsorbate's atoms vibrate harmonically on a rigid slab, with imaginary modes and those under 50 cm⁻¹ raised to that, which understates the entropy of what is loosely bound.", "°C": [200, 300, 400], "forward": {"rev-vdW-DF2_zero_point_change_to_the_top_eV": -0.01, "rev-vdW-DF2_prefactor_over_the_top_at_300_°C_per_s": "9.4e+11", "log10_rate_constant_per_s": {"rev-vdW-DF2": [12.0, 12.0, 12.0], "r²SCAN+rVV10": [12.0, 12.0, 12.0], "optB88-vdW": [11.8, 11.9, 11.9], "RPBE": [11.8, 11.8, 11.8], "range": [0.2, 0.2, 0.2], "range_without_RPBE": [0.2, 0.1, 0.1]}}, "backward": {"rev-vdW-DF2_zero_point_change_to_the_top_eV": 0.06, "rev-vdW-DF2_prefactor_over_the_top_at_300_°C_per_s": "1.2e+13", "log10_rate_constant_per_s": {"rev-vdW-DF2": [1.1, 3.2, 4.7], "r²SCAN+rVV10": [-0.9, 1.6, 3.3], "optB88-vdW": [2.6, 4.4, 5.7], "RPBE": [2.5, 4.4, 5.7], "range": [3.5, 2.8, 2.4], "range_without_RPBE": [3.5, 2.8, 2.4]}}}, "in_rev-vdW-DF2": {"apart": {"SiH3*": "Si to 1 Pt", "H*": "H to 3 Pt", "SiH2*": "Si to 2 Pt"}, "along_the_path": {"before": {"eV_against_the_top_on_the_structures_mesh": -0.01, "parting_Si1–H3_Å": 1.5, "bonded": "Si to 1 Pt"}, "top": {"eV_against_the_top_on_the_structures_mesh": 0.0, "parting_Si1–H3_Å": 1.5, "bonded": "Si to 1 Pt"}, "after": {"eV_against_the_top_on_the_structures_mesh": -0.96, "parting_Si1–H3_Å": 3.07, "bonded": "Si to 2 Pt; H to 2 Pt"}}, "at_the_top": {"bonds_to_the_slab_Å": {"Si1–Pt(s)": [2.33]}, "own_bonds_Å": {"Si1–H2": 1.5, "Si1–H3": 1.5, "Si1–H4": 1.5}, "bader_charge_e": 0.57, "bader_charges_e": {"Si1": 2.47, "H2": -0.63, "H3": -0.63, "H4": -0.63}, "work_function_eV": {"clean": 5.95, "with_it": 5.81}, "d_band_centre_of_the_bonded_atoms_when_clean_eV": -2.18, "largest_move_of_a_slab_atom_Å": 0.13, "wavenumbers_cm-1": "45i 52 106 307 454 498 836 892 896 2056 2123 2134", "structure_Å": "Si1 0.00 0.00 2.41; H2 1.07 0.81 3.07; H3 -1.32 0.68 2.65; H4 -0.06 -1.36 3.04; Pt(s) 0.46 -0.18 0.13"}}, "run_times": ["a search for a fragment's poses with the learned potential PET-MAD (80 atoms): 225 s on 16 vCPUs (Intel Xeon).", "a search for a step's saddles with the learned potential PET-MAD (80 atoms): 1,678 s on 16 vCPUs (AMD EPYC).", "rev-vdW-DF2 search for a saddle and its ends in our DFT code, with the learned potential PET-MAD choosing the steps (80 atoms): 1,794 s on 16 vCPUs (AMD EPYC).", "rev-vdW-DF2 relaxation of a slab in our DFT code (76 atoms): 85 s on 16 vCPUs (Intel Xeon).", "rev-vdW-DF2 single point on a slab in our DFT code, with a search for lower electronic states, 3 runs (76 to 80 atoms): 46 to 1,237 s each on 16 vCPUs (AMD EPYC, Intel Xeon).", "r²SCAN+rVV10 single point on a slab in our DFT code, with a search for lower electronic states, 2 runs (76 to 80 atoms): 208 to 885 s each on 16 vCPUs (AMD EPYC, Intel Xeon).", "optB88-vdW single point on a slab in our DFT code, with a search for lower electronic states, 2 runs (76 to 80 atoms): 71 to 166 s each on 16 vCPUs (AMD EPYC, Intel Xeon).", "RPBE single point on a slab in our DFT code, with a search for lower electronic states, 2 runs (76 to 80 atoms): 58 to 78 s each on 16 vCPUs (AMD EPYC).", "searches for saddles and their ends with a learned potential, and not DFT (80 atoms): 13 s on one shared H100.", "rev-vdW-DF2 force constants of an adsorbate by finite differences in our DFT code (80 atoms): 603 s on 16 vCPUs (AMD EPYC)."]}